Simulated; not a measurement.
{"formula": "Sr3Pd6As4P2", "space_group": "Immm", "property": "optical response and colour of a metal", "method": {"name": "r²SCAN", "program": "dft", "known_error": "In our tests on 21 metals, its reflectance near 633 nm missed the measured one by 4 percentage points in the median, but by 19 to 28 in copper, TiN and AuAl₂, and in an earlier test by 38 in VN."}, "notes": ["The spectrum is that of independent particles, without local fields or spin–orbit coupling. The free electrons' damping isn't calculated, but taken as 0.1 eV. The transitions between bands are smeared by 0.1 eV, and their lifetimes, which would smooth peaks and dips, are left out.", "A reflectance is a flat surface's at normal incidence, and the colour is that of its mirror reflection in daylight. They and ε are means over polarisations. The film is free-standing and has that mean ε, and the sunlight is AM1.5G. The sphere is far smaller than the wavelength, and a value for a range is a mean over photon energy. The dip is the lowest clear local minimum from 390 to 750 nm, and its place is only rough.", "The lowest plasmon is taken as the first energy at which ε₁ rises through zero with an ε₂ under 2, or under 5 if that zero is sharp. The strongest peak of energy loss can lie far higher. Over 8 eV ε₁ often grazes zero, so the plasmon can be many eV wide, and another zero could have counted. Its energy hasn't been tested against measurement."], "structure": {"cell": {"a": 4.336, "b": 10.082, "c": 13.177}, "sites": [["Sr", "2a", 0, 0, 0], ["Sr", "4i", 0, 0, 0.3273], ["Pd", "4h", 0, 0.2282, 0.5], ["Pd", "8l", 0, 0.2571, 0.1485], ["As", "8l", 0, 0.3731, 0.3296], ["P", "4g", 0, 0.3902, 0]], "relaxed_in": "r²SCAN", "starting_structure": "a calculated one, made by putting other elements into a structure from the Materials Project or the Crystallography Open Database and relaxing it with the learned potential PET-OMat"}, "values": {"unscreened_plasma_energy_of_free_electrons_eV": 3.86, "least_unscreened_plasma_energy_over_polarisations_eV": 2.37, "polarisation_of_plasmon_and_onset": "along b", "lowest_plasmon_eV": 13.67, "interband_onset_eV": null, "reflectance_percent": {"450 nm": 43, "550 nm": 45, "633 nm": 50, "650 nm": 49}, "permittivity_at_633_nm": {"ε1": -0.13, "ε2": 12}, "dip_in_reflectance": {"wavelength_nm": 510, "reflectance_percent": 37}, "interband_ε2": {"0.5 eV": 42, "0.75 eV": 32, "1 eV": 23, "1.25 eV": 14, "1.5 eV": 12, "2 eV": 12, "3 eV": 9.0, "5 eV": 6.3}, "plasmonic_quality_−ε1/ε2_at_633_nm": 0.01, "colour_CIELAB": {"L*": 73, "a*": 6, "b*": 4, "C*": 8}, "sunlight_absorbed_by_an_opaque_piece_percent": 49, "daylight_through_a_10_nm_film_percent": 42, "width_of_hyperbolic_range_eV": 0.0, "absorption_of_a_small_sphere_in_water_um2_per_um3": {"400 to 700 nm": 21, "700 to 1350 nm": 8.7}, "mean_interband_ε2_from_800_to_2500_nm": 24}, "ground_state": {"method": "r²SCAN", "program": "dft", "energy_above_hull_meV_per_atom": 0, "magnetic_order": "none"}, "notes_on_the_results": {"notes": ["The free electrons' plasma energy is 3.86 eV (3.9 along a, 4.9 along b and 2.4 along c). The plasmon is given for light polarised along b, where the crystal conducts best. That polarisation's ε₁ first rises through zero at 3.57 eV, but with an ε₂ of 4.2 that is too damped to count as a plasmon. With such a loss a zero counts only if its width is under a fifth of its energy, and this one's width is 1.18 eV. The lowest zero that is sharp, or has little loss, is the plasmon at 13.67 eV.", "For light polarised along b, the ε₂ of the transitions between bands is already over 1 at 0.3 eV, the lowest energy that is looked at, so no onset is given. A clear window, in which it stays under 1 just above the plasmon, is looked for only where the plasmon lies under 5 eV.", "At 633 nm, by axis, ε is 7.4 + 11i along a, −12 + 13i along b and 3.8 + 13i along c. Depending on the polarisation, it reflects 38% along a, 69% along b and 42% along c, a contrast of 31 points.", "Between 0.5 and 5 eV, a small sphere of it in water absorbs with its most prominent peak at 2.32 eV, where its cross-section for each volume is 23 μm² per μm³ and ε is −4.6 + 7.0i for the polarisation that absorbs most. By 5 eV that cross-section has risen further, to 48. The sphere's plasmon needs ε₁ near −3.5 and a small ε₂.", "From 1.34 eV to 3.56 eV, ε₁ is negative for one polarisation and positive for another, and that is the widest of several such stretches. But to count as hyperbolic it has to be larger in size than ε₂ in both, and no such range is 0.05 eV wide. Within that stretch it comes nearest at 1.85 eV, where ε is 7.5 + 10i along a, −12 + 16i along b and 5.4 + 12i along c."]}, "run_times": {"this_property": ["r²SCAN single point with independent-particle optics (15 atoms, 288 k-points, 144-point k-mesh for the optics, 235 bands, k·p interpolation between the k-points): 74 s on 16 vCPUs (AMD EPYC)."]}}